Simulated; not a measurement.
{"step": "CH3* → CH2* + H*", "covered_by": "CH3*, 6 in the cell, or 3.8 a nm²", "face": "PtSi(011)", "about": "Part of a network of reactions for the thermal atomic layer deposition of PtSi on itself. The slab was cut from the crystal at rev-vdW-DF2's lattice (a = 5.657, b = 3.626, c = 5.967 Å), and is 8.2 Å thick, with its lowest 50% of atoms held and Si outermost. In rev-vdW-DF2 it had the lowest surface energy of 37 endings of 9 low-index faces that aren't polar, each in its smallest cell, at chemical potentials midway between those of the film's equilibria with its two neighbouring solids. In rev-vdW-DF2's tests of this slab with Cl, CO and an adatom, a finer k-mesh than the energies' moved an energy of adsorption by up to 0.02 eV (1.4%), and more held layers by 0.11 eV (9.7%), where the percentages are of those energies' mean size.", "method": "Plane-wave PAW DFT in our DFT code. rev-vdW-DF2 made the structures and vibrations, from starts that learned potentials proposed, and r²SCAN+rVV10, optB88-vdW and RPBE are single points on those structures. optB88-vdW is close kin to rev-vdW-DF2, so their agreement shows little. RPBE has no dispersion, so it binds large fragments too weakly, to the slab and to each other. A star marks what is adsorbed. Energies are electronic, with no zero-point energy unless they say so. PET-MAD ran with D3 dispersion. The slab is Pt48Si48, with its lowest 48 atoms held, in a cell of 1.58 nm² by 25 Å, with a dipole correction. Its k-mesh is 2×2 shifted for structures and 2×2 shifted for energies, which are extrapolated from a Gaussian smearing of 0.2 eV. Each energy had a search for lower electronic states. rev-vdW-DF2's also tested for a magnet, and the other methods have spin only where it found one. In a bond or a structure the slab's atoms are marked (s) and the layer's (l), and z is from the slab's highest atom under the layer alone. Atoms count as bonded within 1.22 times the sum of their covalent radii plus 0.1 Å, and hollows of different stacking aren't told apart. Wavenumbers are with the slab held still, so by the reduced mass the stretch of a bond to one of its atoms is too low, by up to about half where that atom is much the lighter. The layer is held still too, so the stretch of a heavy atom's bond to one of its light atoms can be several times too low. The layer's copies are spectators, and whatever the equation names is added to them. Every structure has that same count, which stay whole on the slab but are arranged anew, and its energy is taken against the layer alone, as its own search arranged it, which needn't be the lowest way. What is added can squeeze the spectators into the rest of a small cell, which can cost more than on a wide face at this coverage. Only a metal atom that is added, bare or in a complex, may bond to spectators, and not if one of its ligands is their like. Any other bond to one counts as another species, and so as another step. Whether such a layer would form, or last at a process's temperature, isn't tested here. Each reactant and product is at its lowest found, in a cell of its own with the whole layer.", "the_layer_alone_in_rev-vdW-DF2": {"copies_by_their_bonds": {"C to 1 Si": 6}}, "search": "The learned potential PET-MAD began 18 scans and 40 guesses with the bonds half made, tried tops in 112 further arrangements of the spectators, and refined the lowest. DFT tried 3 of its lowest paths, and a lower one may exist. Moves between sites, of the spectators too, are taken to be faster than the step.", "known_errors": ["Against 15 barriers of small molecules on Ru, Rh, Ir and NiAl, derived from measurements (three are those of functionals that match molecular beams, one of them RPBE), the mean absolute error was 0.41 eV (46% of the mean size) in rev-vdW-DF2, 0.50 (55%) in r²SCAN+rVV10, 0.35 (39%) in optB88-vdW and 0.16 (18%) in RPBE. On average rev-vdW-DF2 put the 7 from the gas 0.56 eV (77%) too low, the 5 splittings on the surface 0.29 eV (31%) too low and the 3 recombinations 0.28 eV (22%) too high. In rev-vdW-DF2, 29 differences between them of over 0.2 eV (0.87 on average) were 58% off, and 86% had the right sign. So rev-vdW-DF2 missed our pass mark (0.2 eV and 25%, with differences under 50% off and 85% right in sign). RPBE met it. Trends between faces are barely tested. No measured case had a halogen, a precursor or a large ligand, or was on Mo or a silicide.", "That check is of clean faces. Among spectators only two values were checked, water's binding among O on Ru and CO's barrier to burning among O on Rh (with 0.44 of a layer, against the measured 0.5), and the mean absolute error was 0.18 eV (20% of the mean size) in rev-vdW-DF2, 0.33 (37%) in r²SCAN+rVV10, 0.18 (21%) in optB88-vdW and 0.27 (30%) in RPBE. These are too few for a pass.", "A lower arrangement may exist. A fragment that is no step's reactant has seldom had such a start.", "Of 161 random states and tops on covered faces, a search twice as long from another seed found one lower by over 0.1 eV for 29 (18%), by 1.12 eV at most, and only a higher one for 25. It found one for 1 of the 2 that had none.", "In 14 random cases with no spin in the narrower cells, VASP's r²SCAN+rVV10 gave the saddles' heights over their two ends within 0.008 eV of this program's on average (1.0% of their mean size), and 0.04 eV at worst."], "outcome": "The top is a saddle that was converged on DFT's forces, with a negative curvature along its mode. DFT relaxations from its two sides gave the structures before and after it. Those could stop at 0.05 eV/Å, so either may be a shelf and no true minimum.", "top_above_the_reactants_eV": {"covered": {"rev-vdW-DF2": 1.8, "r²SCAN+rVV10": 1.91, "optB88-vdW": 1.88, "RPBE": 2.02, "range": "0.22 eV, 12% of their mean size (0.11 eV without RPBE)"}, "clean": {"rev-vdW-DF2": 1.88, "r²SCAN+rVV10": 2.0, "optB88-vdW": 1.95, "RPBE": 2.07}}, "top_above_the_products_eV": {"covered": {"rev-vdW-DF2": 1.08, "r²SCAN+rVV10": 1.24, "optB88-vdW": 1.1, "RPBE": 1.15, "range": "0.16 eV, 14% of their mean size (0.16 eV without RPBE)"}, "clean": {"rev-vdW-DF2": 1.01, "r²SCAN+rVV10": 1.17, "optB88-vdW": 1.05, "RPBE": 1.07}}, "reaction_energy_eV": {"covered": {"rev-vdW-DF2": 0.73, "r²SCAN+rVV10": 0.67, "optB88-vdW": 0.78, "RPBE": 0.88, "range": "0.21 eV, 27% of their mean size (0.11 eV without RPBE)", "signs": "agree"}, "clean": {"rev-vdW-DF2": 0.87, "r²SCAN+rVV10": 0.83, "optB88-vdW": 0.9, "RPBE": 1.0}}, "rise_of_the_top_from_the_clean_face_eV": {"rev-vdW-DF2": 0.03, "r²SCAN+rVV10": 0.03, "optB88-vdW": 0.03, "RPBE": 0.11, "range": "0.08 eV, of values near zero (0.00 eV without RPBE)", "signs": "too near zero to tell"}, "rates": {"about": "By transition-state theory, at kT/h over the highest in free energy of the top and the two sides, with no tunnelling, diffusion or count of equivalent paths. Where two fragments meet, a constant is per site, and is to be multiplied by both coverages. The adsorbate's atoms vibrate harmonically on a rigid slab, with imaginary modes and those under 50 cm⁻¹ raised to that, which understates the entropy of what is loosely bound. They leave out the layer's own vibrations and the entropy of its arrangements.", "°C": [200, 300, 400], "forward": {"rev-vdW-DF2_zero_point_change_to_the_top_eV": -0.12, "rev-vdW-DF2_prefactor_over_the_top_at_300_°C_per_s": "1.7e+12", "log10_rate_constant_per_s": {"rev-vdW-DF2": [-5.8, -2.6, -0.4], "r²SCAN+rVV10": [-6.9, -3.5, -1.2], "optB88-vdW": [-6.6, -3.3, -1.0], "RPBE": [-8.1, -4.5, -2.0], "range": [2.3, 1.9, 1.6], "range_without_RPBE": [1.1, 0.9, 0.8]}}, "backward": {"rev-vdW-DF2_zero_point_change_to_the_top_eV": -0.03, "rev-vdW-DF2_prefactor_over_the_top_at_300_°C_per_s": "1.0e+13", "log10_rate_constant_per_s": {"rev-vdW-DF2": [1.8, 3.8, 5.2], "r²SCAN+rVV10": [0.1, 2.4, 4.0], "optB88-vdW": [1.5, 3.6, 5.0], "RPBE": [1.1, 3.2, 4.7], "range": [1.7, 1.4, 1.2], "range_without_RPBE": [1.7, 1.4, 1.2]}}}, "in_rev-vdW-DF2": {"apart": {"CH3*": "C to 1 Si", "CH2*": "C to 1 Pt and 1 Si", "H*": "H to 1 Si"}, "along_the_path": {"before": {"eV_against_the_top_on_the_structures_mesh": -1.79, "parting_C1–H4_Å": 1.1, "bonded": "C to 1 Si"}, "top": {"eV_against_the_top_on_the_structures_mesh": 0.0, "parting_C1–H4_Å": 1.77, "bonded": "C to 1 Pt and 1 Si; H to 1 Pt"}, "after": {"eV_against_the_top_on_the_structures_mesh": -0.15, "parting_C1–H4_Å": 2.42, "bonded": "C to 1 Pt and 1 Si; H to 1 Pt"}}, "at_the_top": {"bonds_to_the_slab_Å": {"C1–Si(s)": [1.85], "C1–Pt(s)": [2.34], "H4–Pt(s)": [1.64]}, "own_bonds_Å": {"C1–H2": 1.09, "C1–H3": 1.09}, "bader_charge_e": -0.69, "bader_charges_e": {"C1": -0.81, "H2": 0.05, "H3": 0.06, "H4": 0.01}, "work_function_eV": {"the_layer_alone": 4.23, "with_it": 4.06}, "wavenumbers_cm-1": "686i 196 288 451 601 698 885 962 1335 1923 3011 3103", "to_the_nearest_spectators_Å": ["H4–H(l) 2.41", "H2–C(l) 2.79", "C1–H(l) 3.85"], "structure_Å": "C1 0.00 0.00 1.26; H2 -0.70 -0.16 2.09; H3 1.05 -0.14 1.54; H4 -0.18 -1.71 0.83; Pt(s) -0.55 -1.18 -0.68; Si(s) -0.38 1.26 -0.03; H(l) 0.59 -3.70 1.94; C(l) -3.28 -1.20 1.82; H(l) 0.25 3.71 2.26"}}, "doubts": ["Some of these results are doubtful; see the notes after them."], "notes_on_the_results": {"doubts": ["In rev-vdW-DF2 1 of 4 starts of CH2* on the clean face didn't stay as they were. The lowest of those moved an atom of the surface by 1.7 Å, 0.03 eV below the given state, which may be short-lived."]}, "run_times": ["a search for a fragment's layers with the learned potential PET-MAD (176 atoms): 6,573 s on 16 vCPUs (AMD EPYC).", "anneals by molecular dynamics, and relaxations with a learned potential, and not DFT (120 atoms): 118 s on one shared H100.", "relaxations with a learned potential, and not DFT (120 atoms): 1 s on one shared H100.", "rev-vdW-DF2 relaxation of a slab in our DFT code, 5 runs (120 atoms): 216 to 423 s each on 16 vCPUs (AMD EPYC).", "rev-vdW-DF2 single point on a slab in our DFT code, with a search for lower electronic states, 3 runs (120 to 124 atoms): 105 to 474 s each on 16 vCPUs (AMD EPYC, Intel Xeon).", "a search for a fragment's poses with the learned potential PET-MAD (100 atoms): 195 s on 16 vCPUs (Intel Xeon).", "a search for a step's saddles with the learned potential PET-MAD, 2 runs (100 to 124 atoms): 1,669 to 2,479 s each on 16 vCPUs (AMD EPYC, Intel Xeon).", "a search for a fragment's poses among spectators with the learned potential PET-MAD (124 atoms): 276 s on 16 vCPUs (Intel Xeon).", "rev-vdW-DF2 search for a saddle and its ends in our DFT code, with the learned potential PET-MAD choosing the steps (124 atoms): 1,700 s on 16 vCPUs (Intel Xeon).", "r²SCAN+rVV10 single point on a slab in our DFT code, with a search for lower electronic states, 2 runs (120 to 124 atoms): 166 to 239 s each on 16 vCPUs (AMD EPYC).", "optB88-vdW single point on a slab in our DFT code, with a search for lower electronic states, 2 runs (120 to 124 atoms): 70 to 83 s each on 16 vCPUs (AMD EPYC, Intel Xeon).", "RPBE single point on a slab in our DFT code, with a search for lower electronic states, 2 runs (120 to 124 atoms): 45 to 46 s each on 16 vCPUs (AMD EPYC, Intel Xeon).", "rev-vdW-DF2 force constants of an adsorbate by finite differences in our DFT code (124 atoms): 765 s on 16 vCPUs (AMD EPYC)."]}